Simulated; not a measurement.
{"formula": "CaAlSiO4(OH)", "space_group": "P2_12_12_1", "property": "elastic stiffness", "method": {"name": "r²SCAN, from the stresses under strains of about 1% with the atoms relaxed, at 0 K", "program": "dft", "known_error": "In our tests of r²SCAN on semiconductors and insulators without moments, the bulk modulus was typically 6% from the measured one (167 crystals), and the shear modulus 4%, mostly too high (57)."}, "notes": ["The constants are the independent ones, in Voigt's notation, with x along a and y in the plane of a and b.", "The first three moduli are a polycrystal's, as Hill's means of Reuss's and Voigt's bounds, and they give the sound speeds and the Debye temperature. The hydrostatic bulk modulus is a single crystal's, in the limit of zero pressure. The minimum conductivity is Cahill's estimate of what vibrations alone would carry in the same solid fully disordered, at high temperature, and isn't the crystal's.", "An elastically stable crystal can still have unstable vibrations.", "The remaining notes are on the crystal's structure and ground state.", "The gap in r²SCAN is typically 20 to 30% too narrow, by our tests."], "structure": {"cell": {"a": 5.68, "b": 7.048, "c": 8.529}, "sites": [["Ca", "4a", 0.0297, 0.1376, 0.3361], ["Al", "4a", 0.243, 0.2612, 0.9951], ["H", "4a", 0.0189, 0.9777, 0.0081], ["Si", "4a", 0.0124, 0.6192, 0.8099], ["O", "4a", 0.0046, 0.1039, 0.0652], ["O", "4a", 0.0101, 0.9286, 0.5715], ["O", "4a", 0.0726, 0.7878, 0.9316], ["O", "4a", 0.2322, 0.1475, 0.79], ["O", "4a", 0.2417, 0.6122, 0.6924]], "relaxed_in": "r²SCAN", "starting_structure": "a measured one from the Crystallography Open Database"}, "values": {"bulk_modulus_GPa": 146, "shear_modulus_GPa": 92.9, "young_modulus_GPa": 230, "poisson_ratio": 0.24, "elastically_stable": true, "elastic_constants_GPa": {"C11": 279, "C12": 58.9, "C13": 89.2, "C22": 247, "C23": 84.6, "C33": 345, "C44": 83.2, "C55": 95.7, "C66": 78.0}, "density_g_per_cm3": 3.43, "hydrostatic_bulk_modulus_GPa": 144, "bulk_modulus_bounds_GPa": [144, 148], "shear_modulus_bounds_GPa": [91.8, 93.9], "universal_anisotropy_index": 0.15, "bulk_over_shear_modulus": 1.57, "young_moduli_along_x_y_z_GPa": [250, 221, 298], "linear_compressibilities_along_x_y_z_per_TPa": [2.47, 2.93, 1.54], "longitudinal_sound_speed_km_per_s": 8.88, "transverse_sound_speed_km_per_s": 5.21, "mean_sound_speed_km_per_s": 5.77, "debye_temperature_K": 812, "minimum_lattice_thermal_conductivity_W_per_m_K": 2.4}, "measured": ["Measured: density 3.42 g/cm³ (vuagnatite, calculated from unit cell, X-ray density).", "Measured: density 3.42 g/cm³ (vuagnatite, calculated from X-ray cell)."], "ground_state": {"method": "r²SCAN", "program": "dft", "energy_above_hull_meV_per_atom": 0, "magnetic_order": "none"}, "run_times": {"this_property": ["r²SCAN relaxation in a fixed cell for the elastic constants, 7 runs (36 atoms, 60 k-points): from 14 s (2 steps) to 42 s (5 steps) on 16 vCPUs (AMD EPYC), summing to 3.8 min."]}}